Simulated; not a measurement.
{"formula": "Ca8Pt2Zn", "space_group": "Cm", "property": "plasma frequency and Fermi velocity", "method": {"name": "r²SCAN", "program": "The DFT code and BoltzTraP2 26.3.1", "known_error": "In our tests on 28 metals, its plasma frequencies missed the measured ones by 13% in the median and were mostly too high, most of all in the magnets Fe and FeSn, at 1.7 and 2.6 times the measured."}, "notes": ["BoltzTraP2 interpolated the bands from 4061 irreducible k-points. The sums over the Fermi surface are at 300 K, without spin–orbit coupling. The plasma frequency is Drude's, unscreened. All electrons are taken to have one mean free path λ, which isn't calculated. Correlations that make electrons heavier are left out."], "structure": {"cell": {"a": 9.02, "b": 13.171, "c": 5.861, "beta": 104.03}, "sites": [["Ca", "2a", 0, 0, 0], ["Ca", "2a", 0.2509, 0, 0.5964], ["Ca", "4b", 0.123, 0.261, 0.7958], ["Ca", "4b", 0.3211, 0.3663, 0.3807], ["Ca", "4b", 0.4266, 0.1343, 0.2057], ["Pt", "4b", 0.1248, 0.1854, 0.2984], ["Zn", "2a", 0.6255, 0, 0.8826]], "relaxed_in": "r²SCAN", "starting_structure": "a calculated one from the Alexandria database"}, "values": {"plasma_frequency_eV": 2.26, "rms_fermi_velocity_1e5_m_per_s": 2.96, "resistivity_times_mean_free_path_1e-16_ohm_m2": 31.0, "lowest_plasma_frequency_eV": 2.12, "highest_plasma_frequency_eV": 2.46, "resistivity_times_mean_free_path_along_best_axis_1e-16_ohm_m2": 26.6, "resistivity_times_mean_free_path_along_worst_axis_1e-16_ohm_m2": 34.7}, "ground_state": {"method": "r²SCAN", "program": "dft", "energy_above_hull_meV_per_atom": 65, "magnetic_order": "none"}, "notes_on_the_results": {"notes": ["The plasma frequency is 2.46 eV at 4° from a, 2.19 along b and 2.12 at 4° from the normal to the ab plane, with a root mean square of 2.26. On their own k-mesh, these sums have 0.68 states per eV and atom at the Fermi level.", "The resistivity times λ is 26.6 × 10⁻¹⁶ Ω m² at 2° from a, 33.0 along b and 34.7 at 2° from the normal to the ab plane, with a harmonic mean of 31.0."]}, "run_times": {"this_property": ["r²SCAN single point with band energies, 11 runs (11 atoms, 150 k-points): from 23 s (bands at 67 k-points) to 2.0 min (bands at 1,354 k-points) on 16 vCPUs (AMD EPYC), summing to 11 min.", "BoltzTraP2, band interpolation and Boltzmann transport, 4 runs (11 atoms, 7 bands): from 3 s (67 irreducible k-points) to 13 s (1,412 irreducible k-points) on 4 vCPUs (AMD EPYC), summing to 25 s.", "BoltzTraP2, band interpolation and Boltzmann transport (11 atoms, 7 bands, 4,061 irreducible k-points): 66 s on 32 vCPUs (AMD EPYC).", "Together these used 3.6 vCPU-hours."]}}